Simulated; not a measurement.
{"series": "Knocking Hf, kicked with any ligands of its own, off hydroxylated monoclinic HfO₂(-111), with 2.3 terminal OH and 2.3 bridging OH per nm², along the normal, after a modification (6 in the cell, or 4.6 per nm²)", "what_changes": "the modifier, and with it the site", "about": "These values are gathered from the members' own records, and the series may have further members that aren't given here. A pair of members is compared in the methods that have both. The methods disagree on it if two put it in opposite orders, each by more than any stated margin, and it's otherwise too close to tell if one is within that margin. Signs are counted likewise. A percentage is null where the mean size is within the margin. Agreement between methods doesn't show that they're right.", "quantities": [{"quantity": "the least kick that takes it off, in eV", "methods_and_checks": ["Molecular dynamics in r²SCAN in VASP, on few k-points, with each threshold found to within 3%. Where surfaces are compared, each has one site, chosen for its few bonds to the host, and beside a foreign atom if any is. It needn't be the easiest site. A group's atoms all get the same velocity, and the threshold for a recoil of just one of them could be quite different. A sample was searched again in other functionals. Three thresholds in r²SCAN were checked against electron-beam damage. A threshold's largest part is the energy to free an atom, which was checked by 24 elements' cohesive energies, without zero-point or spin–orbit terms. In r²SCAN those are a mean of 0.36 eV (6%) off, and the differences between elements 0.51 eV (25%), of which 94% have the right sign. The three thresholds meet the marks that were set beforehand, and those differences miss theirs, of 20%. Neither check has a surface of this sort, so it's unchecked."], "members": [{"member": "OH replaced by F: Hf from atom 65, with 7 bonds to F and O", "note": "HfF₂O leaves. Its own record lists doubts.", "r²SCAN": 22.7}, {"member": "added HF: Hf(OH₂) from atom 65, with 6 bonds to F and O", "note": "HfFO(OH)(OH₂) leaves. Its own record lists doubts.", "r²SCAN": 19.6}]}, {"quantity": "the frozen removal energy, in eV", "methods_and_checks": ["In VASP, on few k-points. The energy to take the kicked atoms far away with every atom frozen, theirs and the slab's, as single points on the r²SCAN structure. The slab and the free atoms are each neutral, and each the lowest that a few starting spins led to. The other methods start from r²SCAN's electronic states, and only rVV10 has long-range dispersion. Nothing relaxes, so it's more than a desorption energy. It can't be measured."], "members": [{"member": "OH replaced by F: Hf from atom 65, with 7 bonds to F and O", "note": "Its own record lists doubts.", "r²SCAN": 25.67, "r²SCAN+rVV10": 26.01, "PBEsol": 25.62, "RPBE": 23.25, "HSE06": 25.67}, {"member": "added HF: Hf(OH₂) from atom 65, with 6 bonds to F and O", "note": "Its own record lists doubts.", "r²SCAN": 25.71, "r²SCAN+rVV10": 26.16, "PBEsol": 25.57, "RPBE": 22.99, "HSE06": 25.53}], "agreement": {"margin": 0.1, "all methods": {"on_each_member's_sign": {"agree": 2, "disagree": 0}, "on_each_pair's_order": {"agree": 0, "disagree": 1}}, "r²SCAN+rVV10 against r²SCAN": {"on_each_member's_sign": {"agree": 2, "disagree": 0}, "on_each_pair's_order": {"agree": 0, "disagree": 0, "too_close_to_tell": 1}, "mean_difference": 0.395, "mean_absolute_difference_as_percent_of_the_mean_size": 1.5, "mean_absolute_difference_in_changes_between_members_as_percent_of_their_mean_size": null}, "PBEsol against r²SCAN": {"on_each_member's_sign": {"agree": 2, "disagree": 0}, "on_each_pair's_order": {"agree": 0, "disagree": 0, "too_close_to_tell": 1}, "mean_difference": -0.095, "mean_absolute_difference_as_percent_of_the_mean_size": 0.4, "mean_absolute_difference_in_changes_between_members_as_percent_of_their_mean_size": null}, "RPBE against r²SCAN": {"on_each_member's_sign": {"agree": 2, "disagree": 0}, "on_each_pair's_order": {"agree": 0, "disagree": 0, "too_close_to_tell": 1}, "mean_difference": -2.57, "mean_absolute_difference_as_percent_of_the_mean_size": 10.0, "mean_absolute_difference_in_changes_between_members_as_percent_of_their_mean_size": null}, "HSE06 against r²SCAN": {"on_each_member's_sign": {"agree": 2, "disagree": 0}, "on_each_pair's_order": {"agree": 0, "disagree": 0, "too_close_to_tell": 1}, "mean_difference": -0.09, "mean_absolute_difference_as_percent_of_the_mean_size": 0.4, "mean_absolute_difference_in_changes_between_members_as_percent_of_their_mean_size": null}}}]}